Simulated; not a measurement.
{"formula": "VSe2F5", "space_group": "P-1", "property": "lattice thermal conductivity", "of": {"temperature_K": 300}, "method": {"name": "harmonic phonons by finite displacements in r²SCAN+U+rVV10", "program": "Our DFT code for the forces and phonopy 4.13 for the interpolation, with our own scripts for the force constants and sums", "known_error": "In our tests of r²SCAN, 11 of 136 crystals with a measured structure had an imaginary mode, and in 7 crystals whose lowest mode was at 20i to 73i cm⁻¹, VASP's lay within 9 cm⁻¹ of it."}, "notes": ["Wavevectors q are in the reciprocal axes of the conventional cell.", "The remaining notes are on the crystal's structure and ground state.", "The crystal's structure is within 0.1 Å of space group C2/m.", "In our tests on five chlorides and bromides, the gap in r²SCAN with a U was up to 1.5 eV too narrow. We have tested no fluoride, whose gap may be several eV too narrow.", "r²SCAN+U+rVV10 can choose the wrong magnetic order, or give one to a crystal that really has none.", "A U can give moments to a compound with one d electron that really has none, as it does the metal SrVO₃, and VO₂, whose ions really pair."], "caution": "Some of these results are doubtful; see the notes after them.", "values": {"conductivity_W_per_m_K": null}, "structure": {"cell": {"a": 3.729, "b": 5.662, "c": 6.331, "alpha": 91.44, "beta": 90.23, "gamma": 109.06}, "sites": [["V", "1a", 0, 0, 0], ["Se", "2i", 0.318, 0.6338, 0.5438], ["F", "1d", 0.5, 0, 0], ["F", "2i", 0.1595, 0.3214, 0.954], ["F", "2i", 0.0345, 0.0676, 0.293]], "relaxed_in": "r²SCAN+U+rVV10 (U = 1 eV on V)", "starting_structure": "a calculated one from the Alexandria database"}, "ground_state": {"method": "r²SCAN+U+rVV10", "program": "our DFT code", "energy_above_hull_meV_per_atom": 81, "magnetic_order": "antiferromagnetic"}, "notes_on_the_results": {"notes": ["No conductivity was calculated, since the Boltzmann equation needs every phonon to be real.", "With so small a gap the electrons are smeared by 0.15 eV, as a metal's are, which can put some of them across it.", "There are imaginary modes at 4 of the 8 wavevectors that were calculated. The lowest calculated mode is 82i cm⁻¹ at q = (1/2, 1/2, 1/2). It has 100% of its kinetic energy on F. F moves furthest. So the crystal would distort at 0 K, unless zero-point motion prevents it. Heat can make such a structure stable, which harmonic phonons can't show.", "The remaining notes are on the crystal's structure and ground state.", "The crystal's relaxation moved far from the starting structure."]}, "run_times": {"this_property": ["Our DFT code, r²SCAN+U+rVV10 single point, 124 runs (spin-polarised): from 69 s (16 atoms, 384 k-points) to 6.2 min (32 atoms, 192 k-points) on 16 vCPUs (AMD EPYC), summing to 7.1 h.", "phonopy, phonon spectrum and thermal properties from given force constants (8 atoms): 2 s on 4 vCPUs (Intel Xeon).", "phonopy, phonon density of states from given force constants (8 atoms): 1 s on 4 vCPUs (Intel Xeon).", "Together these used 114 vCPU-hours."]}}